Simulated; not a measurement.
{"formula": "Cs4LaCe3S8", "space_group": "R-3m", "property": "electric field gradients and quadrupole couplings", "method": {"name": "r²SCAN+rVV10", "program": "dft", "known_error": "In our tests on 74 crystals, none a known magnet or with a U, 83 quadrupole couplings lay typically 10% from the measured ones, but small ones can be far off, and in four salts with nearly degenerate d orbitals Fe's Mössbauer splittings were mostly 1.6 to 3 times too large."}, "notes": ["The gradients are for atoms at rest. Vzz is the tensor's principal value of largest size. A coupling is the size of eQVzz/h, for the isotope's tabulated quadrupole moment Q (Stone, IAEA, INDC(NDS)-0833, 2021). A site's number counts its element's sites in the structure's order.", "Spin–orbit coupling is left out, which can move the gradients at and beside Ce. In our tests it moved some heavy elements' by next to nothing, and Bi's in Bi₂Se₃ by over half.", "The gradients are those of the magnetic state, whose order, uneven filling of the orbitals or slight distortion can give a site a gradient or an asymmetry that the structure's symmetry forbids. Where it makes a site's atoms differ, the largest is given. An NQR line leaves out the hyperfine field of that order, which would split it.", "The remaining notes are on the crystal's structure and ground state.", "r²SCAN leaves the 4f electron of trivalent Ce at the Fermi level, which can make an insulator a metal. A partly filled 4f shell has several states in r²SCAN, and a calculation can end in one that is up to 0.1 eV per atom above the lowest.", "Beside the open 4f shell of trivalent Ce, Eu or Yb, the gap in r²SCAN+rVV10 usually opens at the 4f levels, and was 4 to 8 times too narrow in our tests on five oxides.", "r²SCAN+rVV10 can choose the wrong magnetic order, or give one to a crystal that really has none."], "caution": "Some of these results are doubtful; see the notes after them.", "values": {"sites": {"Cs1": {"Vzz_1e21_V_per_m2": -14.7, "asymmetry": 0.0, "isotope": "133Cs", "quadrupole_coupling_size_MHz": 1.22, "highest_NQR_line_MHz": 0.261}, "Cs2": {"Vzz_1e21_V_per_m2": -14.1, "asymmetry": 0.04, "isotope": "133Cs", "quadrupole_coupling_size_MHz": 1.17, "highest_NQR_line_MHz": 0.251}, "La": {"Vzz_1e21_V_per_m2": 6.89, "asymmetry": 0.0, "Vzz_axis": "along c", "isotope": "139La", "quadrupole_coupling_size_MHz": 34.3, "highest_NQR_line_MHz": 7.35}, "Ce": {"Vzz_1e21_V_per_m2": null}, "S1": {"Vzz_1e21_V_per_m2": 0.119, "asymmetry": 0.0, "isotope": "33S", "quadrupole_coupling_size_MHz": 0.2, "highest_NQR_line_MHz": 0.1}, "S2": {"Vzz_1e21_V_per_m2": -0.35, "asymmetry": 0.81, "isotope": "33S", "quadrupole_coupling_size_MHz": 0.58, "highest_NQR_line_MHz": 0.32}}}, "structure": {"cell": {"a": 8.542, "c": 24.077}, "sites": [["Cs", "3a", 0, 0, 0], ["Cs", "9e", 0.5, 0, 0], ["La", "3b", 0, 0, 0.5], ["Ce", "9d", 0.5, 0, 0.5], ["S", "6c", 0, 0, 0.2291], ["S", "18h", 0.1654, 0.8346, 0.1039]], "relaxed_in": "r²SCAN+rVV10", "starting_structure": "a calculated one from the Alexandria database"}, "ground_state": {"method": "r²SCAN+rVV10", "program": "dft", "energy_above_hull_meV_per_atom": 3, "magnetic_order": "ferromagnetic", "kind_of_order_is_decided_in_this_method": false}, "notes_on_the_results": {"notes": ["In 10²¹ V/m², Vzz comes out as +5.32 (asymmetry 0.03) at Ce. That isn't given as a value, since the f shell may be partly filled, and this calculation can't be relied on for which of its orbitals are filled.", "Where the asymmetry is near 1, Vzz's sign and axis say little.", "The remaining notes are on the crystal's structure and ground state.", "The magnetic order is undecided, since the lowest states are too close to rank with confidence."]}, "run_times": {"this_property": ["r²SCAN+rVV10 single point with electric field gradients (16 atoms, 108 k-points, spin-polarised): 89 s on 16 vCPUs (Intel Xeon)."]}}